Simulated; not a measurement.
{"property": "core-level binding energies and their shifts (XPS)", "surface": "W(110), with half a layer of O in threefold hollows (2×1)", "species": "What this step leaves on the surface.", "step": "Dissociative adsorption, on W(110), with half a layer of O in threefold hollows (2×1): Si₂Cl₆ dissociates at its bond to SiCl₃", "equation": "Si₂Cl₆ → SiCl₃* + SiCl₃*", "notation": "A star marks what is bound to the surface. SiCl₃ is trichlorosilyl.", "molecules": ["Si₂Cl₆, hexachlorodisilane (HCDS)"], "structure_from": "r²SCAN+rVV10 in our DFT code relaxed it, after a search with a learned potential. In that functional the step's energy is -2.10 eV, where a negative one is downhill. That doesn't show that the step occurs, and the product may have lower forms.", "series": ["Core levels after a step on several surfaces: Si₂Cl₆ dissociates at its bond to SiCl₃, changing the surface"], "slab": "The slab was cut from the bulk crystal, with 4 atomic layers. The lowest 2 are held at the bulk's places. Here its cell has 64 W, 8 O, 2 Si and 6 Cl in all, on 1.13 nm², which makes 0.88 of the added species per nm².", "definition": "A binding energy is the energy that takes one electron out of that atom's core shell, with the other electrons relaxed and the nuclei held, as in the main line of an X-ray photoelectron spectrum (XPS). It counts from the Fermi level. For a shift from a gas, the clean face's work function is added. A shift is this line less the other, so that a positive one is a higher binding energy. Its initial-state part is the change in the depth of the shell's Kohn–Sham level without a hole, and its final-state part is the rest, which is negative where the hole is better screened. Satellites, multiplets and vibrations are left out.", "method": "Plane-wave PAW DFT in VASP 6.6.1, in r²SCAN, RPBE and PBEsol, all on that one structure, with a cutoff of 450 eV, real-space projectors, Gaussian smearing of 0.15 eV, a Γ-centred 3×3 mesh, and the Coulomb kernel cut off across the vacuum. The PAW files are W_sv_GW, O, Si_GW and Cl_GW. Each energy is the difference of two self-consistent total energies, with and without the hole (ΔSCF). The hole is spherical and has no spin, and the rest of the core is frozen. The runs have no spin. The electron goes to the Fermi level. Our own classical correction, for a charge and its mirror image with the calculated dipole, takes out the repulsion of the hole's periodic images. Charges are Bader's, from critic2, and count the hole's own. They're only a rough guide to a shift, since a hole makes its atom's basin swell, and the border between two atoms of one element moves easily. So a species' gain of Bader electrons overstates what the hole draws from the slab, most of all where its atom is bonded to the surface. A bond here is a distance within about 0.4 Å of the sum of two covalent radii.", "scale": "The calculation gives only differences, so each functional is made to match one measured line of each element, which no shift depends on: Si 2p3/2 at 107.1 eV in SiH4 gas (our estimate from the 107.3 eV that Ozaki et al., 2016 give for Si 2p, which we take for the doublet's centre); Cl 2p3/2 at 207.39 eV in HCl gas (as given by Beach, 1985); W 4f7/2 at 31.4 eV from the Fermi level in tungsten (as given by the X-Ray Data Booklet); O 1s at 539.9 eV in H2O gas (as given by Ozaki et al., 2016).", "known_errors": "Our lab check was on faces of metals, clean and with atoms or small molecules. r²SCAN missed 19 measured shifts of the substrate's own top atoms by 0.07 eV on average, or 20% of their mean size (RPBE by 0.06 eV and PBEsol by 0.06 eV), and by 0.1 at most, and had the right sign in 15 of the 15 of 0.2 eV or more. It missed 34 binding energies by 0.20 eV on average, or 0.05% (RPBE by 0.26 eV and PBEsol by 0.27 eV), and by 0.7 at most. In a change of those from one species or surface to another it missed by 0.29 eV, or 23% of the changes' mean size. That met our own marks. It had no case like this one, with such a species on this sort of substrate, so these values' errors may be larger. On the molecules by which we chose the PAW files, r²SCAN's shifts differed on average from those of all-electron PySCF, whose whole core relaxes, by 0.18 eV for Si (7%; 6 molecules; 0.11 eV in the final-state part alone), 0.09 eV for Cl (3%; 7 molecules; 0.03 eV in the final-state part alone), 0.07 eV for W (1%; 4 molecules; 0.03 eV in the final-state part alone) and 0.03 eV for O (2%; 8 molecules; 0.05 eV in the final-state part alone). In tests on Al, Cu or Ru, a line moved by 0.02 eV on average and 0.07 at most with the holes twice as far apart, at the same coverage (6 holes, in PBEsol); by 0.01 eV on average and 0.02 at most with a finer k-mesh (6 holes, in PBEsol); by 0.04 eV on average and 0.14 at most with a cutoff of 600 eV and exact projectors (6 holes, in r²SCAN). At the top of a tall species the holes' distance moved one by 0.11 eV. No thicker slab of a metal was tested. No shift of a surface species from a free molecule was checked against measurements, and such a one also has the error of the face's vacuum level. The lines are for this coverage, and include the field of the species in the other cells. In three PBEsol tests outside metals, a quarter of the coverage moved a line by 0.14 to 0.37 eV, or 14 to 27% of the species' change to the vacuum level. A line also depends on its structure: bonds 0.02 Å shorter moved one molecule's Hf 4f by 0.22 eV.", "substrate": {"about": "Its own lines are of a hole in a supercell of 64 atoms of the bulk crystal, at the slab's calculated lattice. The scales' crystals have lattices of their own, so even a pure metal's line can differ a little from the one that sets its scale.", "binding_energy_eV": {"W 4f7/2": {"r²SCAN": 31.39, "RPBE": 31.39, "PBEsol": 31.39}}, "clean_face's_work_function_eV": {"r²SCAN": 5.08, "RPBE": 4.87, "PBEsol": 5.15}, "work_function_with_the_species_in_r²SCAN_eV": 5.23}, "lines": [{"line": "Si 2p3/2", "atom": "Si1", "which_is": "Si in Cl3Si, bonded to 3 Cl, and to W of the surface", "atoms_like_it_with_itself": 1, "bond_lengths_ang": {"Cl": [2.06, 2.07, 2.28], "surface W": [2.48]}, "height_over_the_clean_face's_outermost_heavy_atom_ang": 1.2, "binding_energy_eV": {"r²SCAN": 101.25, "RPBE": 101.19, "PBEsol": 101.22}, "shifts": [{"from": "free Si2Cl6's Si bonded to 3 Cl and Si", "eV": {"r²SCAN": -2.85, "RPBE": -2.88, "PBEsol": -2.68}, "initial-state_part_in_r²SCAN_eV": -0.51, "final-state_part_in_r²SCAN_eV": -2.34}], "in_r²SCAN": {"bader_charge_without_and_with_the_hole_e": [1.69, 1.1], "species'_gain_of_bader_electrons_with_the_hole": 0.9, "correction_for_the_hole's_images_already_included_eV": -0.01}}, {"line": "Cl 2p3/2", "atom": "Cl2", "which_is": "Cl in Cl3Si, bonded to Si, and to 2 W of the surface", "atoms_like_it_with_itself": 1, "bond_lengths_ang": {"Si": [2.28], "surface W": [2.63, 2.85]}, "height_over_the_clean_face's_outermost_heavy_atom_ang": 1.3, "binding_energy_eV": {"r²SCAN": 199.16, "RPBE": 199.18, "PBEsol": 199.21}, "shifts": [{"from": "free Si2Cl6's Cl bonded to Si", "eV": {"r²SCAN": -2.21, "RPBE": -2.28, "PBEsol": -2.07}, "initial-state_part_in_r²SCAN_eV": 0.59, "final-state_part_in_r²SCAN_eV": -2.8}], "in_r²SCAN": {"bader_charge_without_and_with_the_hole_e": [-0.65, -0.07], "species'_gain_of_bader_electrons_with_the_hole": 0.56, "correction_for_the_hole's_images_already_included_eV": -0.02}}, {"line": "Si 2p3/2", "atom": "Si3", "which_is": "Si in Cl3Si, bonded to 3 Cl, and to O of the surface", "atoms_like_it_with_itself": 1, "bond_lengths_ang": {"Cl": [2.01, 2.02, 2.03], "surface O": [1.66]}, "height_over_the_clean_face's_outermost_heavy_atom_ang": 2.0, "binding_energy_eV": {"r²SCAN": 103.2, "RPBE": 103.01, "PBEsol": 102.96}, "shifts": [{"from": "free Si2Cl6's Si bonded to 3 Cl and Si", "eV": {"r²SCAN": -0.9, "RPBE": -1.07, "PBEsol": -0.94}, "initial-state_part_in_r²SCAN_eV": 0.54, "final-state_part_in_r²SCAN_eV": -1.44}], "in_r²SCAN": {"bader_charge_without_and_with_the_hole_e": [2.98, 2.5], "species'_gain_of_bader_electrons_with_the_hole": 0.66, "correction_for_the_hole's_images_already_included_eV": -0.06}}, {"line": "Cl 2p3/2", "atom": "Cl4", "which_is": "Cl in Cl3Si, bonded to Si", "atoms_like_it_with_itself": 5, "bond_lengths_ang": {"Si": [2.01]}, "height_over_the_clean_face's_outermost_heavy_atom_ang": 2.8, "binding_energy_eV": {"r²SCAN": 199.98, "RPBE": 199.99, "PBEsol": 199.93}, "shifts": [{"from": "free Si2Cl6's Cl bonded to Si", "eV": {"r²SCAN": -1.4, "RPBE": -1.47, "PBEsol": -1.34}, "initial-state_part_in_r²SCAN_eV": -0.08, "final-state_part_in_r²SCAN_eV": -1.32}], "in_r²SCAN": {"bader_charge_without_and_with_the_hole_e": [-0.72, 0.0], "species'_gain_of_bader_electrons_with_the_hole": 0.42, "range_of_the_like_atoms'_initial-state_shifts_from_this_one_eV": [-0.43, 0.14], "correction_for_the_hole's_images_already_included_eV": -0.13}}, {"line": "W 4f7/2", "atom": "W5", "which_is": "surface W bonded to 2 O and 10 W, and to Cl of the species", "atoms_like_it_with_itself": 1, "bond_lengths_ang": {"O": [2.06, 2.06], "W": "2.63 to 3.19", "species Cl": [2.85]}, "height_over_the_clean_face's_outermost_heavy_atom_ang": -1.1, "binding_energy_eV": {"r²SCAN": 31.86, "RPBE": 31.82, "PBEsol": 31.81}, "shifts": [{"from": "the substrate's own line", "eV": {"r²SCAN": 0.47, "RPBE": 0.43, "PBEsol": 0.42}, "initial-state_part_in_r²SCAN_eV": 0.56, "final-state_part_in_r²SCAN_eV": -0.09}], "in_r²SCAN": {"bader_charge_without_and_with_the_hole_e": [0.74, 0.19], "correction_for_the_hole's_images_already_included_eV": 0.0}}, {"line": "O 1s", "atom": "O6", "which_is": "surface O bonded to 3 W, and to Si of the species", "atoms_like_it_with_itself": 1, "bond_lengths_ang": {"W": [2.14, 2.31, 2.38], "species Si": [1.66]}, "height_over_the_clean_face's_outermost_heavy_atom_ang": 0.4, "binding_energy_eV": {"r²SCAN": 531.82, "RPBE": 531.8, "PBEsol": 531.97}, "in_r²SCAN": {"bader_charge_without_and_with_the_hole_e": [-1.45, -0.92], "correction_for_the_hole's_images_already_included_eV": -0.02}}, {"line": "W 4f7/2", "atom": "W7", "which_is": "surface W bonded to O and 10 W, and to Cl of the species", "atoms_like_it_with_itself": 1, "bond_lengths_ang": {"O": [2.09], "W": "2.63 to 3.23", "species Cl": [2.63]}, "height_over_the_clean_face's_outermost_heavy_atom_ang": -1.1, "binding_energy_eV": {"r²SCAN": 31.7, "RPBE": 31.67, "PBEsol": 31.67}, "shifts": [{"from": "the substrate's own line", "eV": {"r²SCAN": 0.31, "RPBE": 0.28, "PBEsol": 0.28}, "initial-state_part_in_r²SCAN_eV": 0.47, "final-state_part_in_r²SCAN_eV": -0.16}], "in_r²SCAN": {"bader_charge_without_and_with_the_hole_e": [0.53, -0.01], "correction_for_the_hole's_images_already_included_eV": 0.0}}, {"line": "W 4f7/2", "atom": "W8", "which_is": "surface W bonded to 10 W, and to Si of the species", "atoms_like_it_with_itself": 1, "bond_lengths_ang": {"W": "2.62 to 3.19", "species Si": [2.48]}, "height_over_the_clean_face's_outermost_heavy_atom_ang": -1.3, "binding_energy_eV": {"r²SCAN": 30.77, "RPBE": 30.82, "PBEsol": 30.82}, "shifts": [{"from": "the substrate's own line", "eV": {"r²SCAN": -0.62, "RPBE": -0.57, "PBEsol": -0.57}, "initial-state_part_in_r²SCAN_eV": -0.56, "final-state_part_in_r²SCAN_eV": -0.06}], "in_r²SCAN": {"bader_charge_without_and_with_the_hole_e": [0.04, -0.63], "correction_for_the_hole's_images_already_included_eV": 0.0}}], "agreement_of_the_functionals": {"shifts_whose_sign_they_agree_on": 7, "shifts_whose_sign_they_disagree_on": 0, "their_mean_span": "0.12 eV, or 10% of the shifts' mean size"}, "clean_face's_top_atoms'_binding_energies_in_r²SCAN_eV": ["O bonded to 3 W, 0.0 Å deep: 530.49", "W bonded to 2 O and 10 W, 1.1 Å deep: 31.77", "W bonded to O and 10 W, 1.2 Å deep: 31.50", "W bonded to 14 W, 3.4 Å deep: 31.40"], "structure": {"about": "In Å, with z along the outward normal. The atoms with lines are numbered, and the rest of the species and the slab's nearest atoms follow.", "cell_ang": [[10.951, 0.0, 0.0], [-3.65, 10.325, 0.0], [0.0, 0.0, 21.0]], "atoms": ["Si1 0.00 0.00 0.00", "Cl2 -0.09 -2.28 0.09", "Si3 3.75 3.66 0.81", "Cl4 4.92 5.12 1.56", "W5 -1.60 -2.41 -2.32", "O6 3.56 3.76 -0.84", "W7 1.03 -2.32 -2.29", "W8 0.11 0.29 -2.46", "Cl 1.53 0.29 1.35", "Cl -1.68 0.48 1.11", "Cl 1.94 3.82 1.66", "Cl 4.61 1.86 1.20", "O -2.09 -4.07 -1.20", "O -3.07 -1.48 -1.21", "O 2.56 -1.43 -1.17", "W 4.71 2.79 -2.36", "W -3.59 -4.83 -2.36", "W 2.04 2.78 -2.39", "W -2.51 0.18 -2.33", "O -1.12 -6.65 -1.20", "W 1.13 1.52 -4.60", "W -0.72 -1.10 -4.60", "W -0.73 2.83 -2.37", "W -2.54 -3.66 -4.56", "W 1.92 -4.89 -2.39", "W -0.69 -5.01 -2.35", "W 2.02 -1.07 -4.55", "W 0.20 -3.65 -4.57", "W 2.90 0.20 -2.33", "W -4.44 -2.33 -2.39", "W 3.88 -2.38 -2.35", "O 0.68 3.74 -1.22", "W -1.63 1.50 -4.61", "O 3.34 -4.04 -1.20", "W -3.44 -1.08 -4.55", "W 2.92 -3.64 -4.54"]}, "run_times": ["the ground state of a slab in VASP, in PBEsol and then RPBE and then r²SCAN (80 atoms): 6,867 s on 16 vCPUs (AMD EPYC).", "a core hole of a slab in VASP, in PBEsol and then RPBE and then r²SCAN, 8 runs (80 atoms): 4,325 to 8,286 s each on 16 vCPUs (AMD EPYC, Intel Xeon)."]}